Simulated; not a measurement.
{"formula": "AgIn5S8", "space_group": "F-43m", "property": "point defect", "of": {"defect": "Sn on In's site", "site": ["In", "16e", 0.6309, 0.6309, 0.6309]}, "method": {"name": "HSE06 supercell at one k-point, with the atoms held where r²SCAN left them after a search in PBEsol, and corrected for its size", "program": "VASP 6.6.1, with our DFT code for the band gap and the permittivities, and pydefect 0.10.1 for the correction"}, "notes": ["Only the nearest neighbours are listed, so longer bonds may be left out.", "A shallow level's depth isn't the hybrid's own, since the model takes its mass and permittivity from the study in r²SCAN.", "The remaining notes are on the crystal's structure and ground state.", "r²SCAN puts Cu's and Ag's filled d levels too high, so such a compound's gap is typically 0.6 to 1.1 eV too narrow, and can close."], "caution": "Some of these results are doubtful; see the notes after them.", "values": {"host_band_gap_eV": 0.95, "stable_charges": [1, 0], "transition_levels": [{"charges": "+1/0", "above_valence_band_eV": 0.94, "below_conduction_band_eV": 0.01, "kind": "shallow donor"}]}, "structure": {"cell": {"a": 10.882}, "sites": [["Ag", "4a", 0, 0, 0], ["In", "4c", 0.25, 0.25, 0.25], ["In", "16e", 0.6309, 0.6309, 0.6309], ["S", "16e", 0.3839, 0.3839, 0.3839], ["S", "16e", 0.8676, 0.8676, 0.8676]], "relaxed_in": "r²SCAN", "starting_structure": "a calculated one from the Materials Project"}, "ground_state": {"method": "r²SCAN", "program": "our DFT code", "energy_above_hull_meV_per_atom": 0, "magnetic_order": "none"}, "notes_on_the_results": {"notes": ["Charges from +1 to −1 were calculated, in a supercell of 56 atoms whose images lie 10.9 Å apart. There, at one mean-value k-point, away from Γ, VASP relaxed twelve defect structures with PBEsol, and then, with r²SCAN, the best at each charge that the defect held. A relaxation stops, often at its first step in the second functional, once it is predicted to gain under 4 meV more in the first or 8 meV in the second, and that gain is counted. One that runs out of steps may have up to 50 meV left. The size correction (after Kumagai and Oba) uses a static permittivity of 12.8, from our DFT code's perturbation theory with r²SCAN. That functional gives this crystal a direct gap of only 0.51 eV, so the permittivity is a rough one, from a coarse k-mesh that avoids the points of high symmetry. Of two sites it is on the one that is lowest at a charge of +1, by 0.50 eV in PBEsol. Its other charges were started only there, and on another site its levels may differ.", "VASP then ran HSE06 on two of the defect's structures and on the perfect cell, with the atoms held. Those are the states that were stable in r²SCAN or might become so, and the hybrid hasn't tested any other charge. The valence-band top is the perfect cell's highest level, moved by r²SCAN's step from its k-point to the true top, and the gap of 0.9 eV is HSE06's by our DFT code.", "As the Fermi level rises through the gap, the defect's charge goes from +1 to 0. (+1/0) is shallow: no deeper state of its electron was found, and a hydrogen-like model with a calculated band mass of 0.14 free-electron masses binds it by roughly 0.011 eV. No negative state was found to be stable in the gap.", "Counting from the valence-band top, the study from r²SCAN's energies, in the same gap, has (+1/0) shallow, about 0.011 eV from the conduction-band bottom by a hydrogen-like model.", "At a charge of +1, it has 6 S at 2.52 to 2.66 Å, where In had 6 S at 2.58 to 2.70 Å.", "At a charge of −1 the extra electrons spread widely from each of the search's usual starting structures that settled in PBEsol, whose conduction band lies too low. So four distorted starting structures were relaxed again at a k-point where that band lies 0.77 eV higher. None gave a settled structure with those electrons localised in the gap. A DX centre isn't ruled out.", "The remaining notes are on the crystal's structure and ground state.", "Learned potentials relaxed some other structures of this formula and put them higher, and DFT didn't calculate them, so one may still be lower."], "on_the_method": {"known_error": "Twenty donors' levels were 0.13 eV from measured ones on average, but the eight deeper than 0.1 eV were 0.3 off and the worst 1.2."}}, "run_times": {"this_property": ["Our DFT code, r²SCAN single point (14 atoms, 3×3×3 k-mesh): 5 s on 4 vCPUs (AMD EPYC 9R45).", "Our DFT code, HSE06 single point with band energies (14 atoms, 4×4×4 k-mesh, bands at 1 k-point): 77 s on 16 vCPUs (Intel Xeon).", "Our DFT code, HSE06 single point (14 atoms, 4×4×4 k-mesh): 43 s on 16 vCPUs (Intel Xeon).", "Our DFT code, r²SCAN single point with band energies (14 atoms, 4×4×4 k-mesh, bands at 4 k-points): 20 s on 4 vCPUs (Intel Xeon).", "Our DFT code, r²SCAN DFPT permittivity and Born charges with their ground state (14 atoms, 3×3×3 k-mesh): 5.4 min on 4 vCPUs (Intel Xeon).", "Our DFT code, r²SCAN DFPT Γ-point phonons with their ground state (14 atoms, 3×3×3 k-mesh): 10 min on 16 vCPUs (Intel Xeon).", "pydefect, finite-size charge corrections, 15 runs: 2 s each on 4 vCPUs (Intel Xeon), summing to 30 s.", "Its runs, timed or not, include those on the perfect crystal, and the semilocal search for the defect's structures."]}}